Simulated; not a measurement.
{"formula": "CaIrGa5", "space_group": "P4/mmm", "property": "relaxed structure and formation energy", "method": {"name": "r²SCAN", "program": "dft", "known_error": "On alloys and other crystals with few anions or none in our tests, it missed measured formation enthalpies by 0.05 eV per atom and volumes by 1.5% on average. Its competing phases and elements may have used any of our builds. Put on one zero, their energies agreed within 0.13 meV per atom in nine of ten, but about one magnetic run in fifty ended in another state."}, "notes": ["A learned potential took the relaxation's first steps, and DFT finished it. No distortion of lower symmetry was looked for, except any that an order of spins or orbitals brings, so the crystal may be unstable against one.", "The values with spin–orbit coupling rest on a further run, with no atom moved. All the others leave it out.", "The hull is built from a list of measured and predicted phases of these elements, in the same method. Most of those were relaxed by a learned potential and then loosely by DFT, which in a few left the potential's cell as it was.", "In our tests the cohesive energies of 22 transition metals missed by 0.4 eV per atom on average, and a compound carries its elements' errors in proportion.", "The states at the Fermi level are averaged over about 0.1 eV.", "A label such as Ga1 counts that element's sites, in the structure's order.", "The formation energy is relative to fcc Ca, fcc Ir and α-Ga.", "Our list of phases has no other structure of this formula, so none was compared."], "values": {"formation_energy_eV_per_atom": -0.463, "energy_above_hull_meV_per_atom": 60, "cohesive_energy_eV_per_atom": 3.81, "band_gap_eV": 0.0, "states_at_fermi_level_per_eV_per_atom": 0.28, "unenhanced_sommerfeld_coefficient_mJ_per_K2_per_mol_of_atoms": 0.67, "density_g_per_cm3": 7.55, "volume_Å3_per_atom": 18.26, "magnetic_order": "none", "formation_energy_with_spin_orbit_eV_per_atom": -0.459, "band_gap_with_spin_orbit_eV": 0.0, "states_at_fermi_level_with_spin_orbit_per_eV_per_atom": 0.29, "dimensions_of_bonding": 3, "is_polar": false, "nearest_neighbours_Å": {"Ir–Ga": 2.55, "Ga–Ga": 2.68, "Ca–Ga": 2.99}, "neighbours": {"Ca": "12 Ga (8 at 2.99 and 4 at 3.07 Å)", "Ir": "8 Ga at 2.55 Å [cube]", "Ga1": "8 Ga at 2.99 Å and 4 Ca at 3.07 Å [cuboctahedron]", "Ga2": "2 Ir at 2.55 Å, 7 Ga (1 at 2.68, 2 at 2.99 and 4 at 3.07 Å) and 2 Ca at 2.99 Å"}, "shortest_distances_of_other_pairs_Å": {"Ca–Ir": 3.4}, "lowest_mixture_of_other_formulas": [{"formula": "Ca2Ir3Ga9", "space_group": "Cmcm", "share_of_atoms": 0.578, "formation_energy_eV_per_atom": -0.627, "structure_is_by_analogy": true}, {"formula": "CaGa4", "space_group": "I4/mmm", "share_of_atoms": 0.302, "formation_energy_eV_per_atom": -0.422, "structure_is_from": "the Materials Project"}, {"formula": "Ir3Ga16", "space_group": "Ccce", "share_of_atoms": 0.121, "formation_energy_eV_per_atom": -0.278, "structure_is_by_analogy": true}], "energy_above_that_mixture_meV_per_atom": 60}, "structure": {"cell": {"a": 4.339, "c": 6.791}, "sites": [["Ca", "1a", 0, 0, 0], ["Ir", "1b", 0, 0, 0.5], ["Ga", "1c", 0.5, 0.5, 0], ["Ga", "4i", 0, 0.5, 0.3029]], "relaxed_in": "r²SCAN", "before_relaxation": {"source": "a calculated one from the Alexandria database", "space_group": "P4/mmm", "cell": {"a": 4.375, "c": 6.902}, "sites": [["Ca", "1a", 0, 0, 0], ["Ir", "1b", 0, 0, 0.5], ["Ga", "1c", 0.5, 0.5, 0], ["Ga", "4i", 0, 0.5, 0.3027]]}}, "notes_on_the_results": {"notes": ["No lower state came from starting with parallel or opposed spins."]}, "run_times": {"relaxation_and_ground_state": ["The learned potential PET-MAD, first guess at the structure, which DFT may not use (7 atoms): 11 s on 4 vCPUs (AMD EPYC).", "r²SCAN single point, 9 runs: from 7 s (7 atoms, 256 k-points, light settings) to 23 s (14 atoms, 128 k-points, spin-polarised, light settings) on 4 vCPUs (AMD EPYC), summing to 2.1 min.", "r²SCAN relaxation (7 atoms, 294 k-points, 5 steps): 16 s on 4 vCPUs (AMD EPYC).", "r²SCAN relaxation (7 atoms, 640 k-points, 5 steps): 7 s on 16 vCPUs (AMD EPYC).", "r²SCAN single point with band energies (7 atoms, 384 k-points, bands at 179 k-points): 16 s on 4 vCPUs (AMD EPYC).", "r²SCAN single point with density of states (7 atoms, 245 k-points, 1,960-point k-mesh for the density of states): 12 s on 4 vCPUs (AMD EPYC).", "r²SCAN+SOC single point with density of states (7 atoms, 245 k-points, 1,960-point k-mesh for the density of states): 21 s on 16 vCPUs (AMD EPYC).", "Together these used 19 vCPU-minutes."]}}